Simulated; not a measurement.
{"formula": "Ba2AgF8", "space_group": "Immm", "property": "surface energy and band edges", "of": {"face": "(1 1 2)", "termination": "F, with Ba at 0.29 Å beneath it as cut"}, "method": {"name": "r²SCAN on a slab, with HSE06 for the band edges that are marked so", "program": "dft", "known_error": "Magnets with a gap are untested, and on ten faces of other crystals ionisation energies were on average 0.8 eV too low in r²SCAN and 0.4 eV off in HSE06, and up to 1.7 and 1.1 too low."}, "notes": ["The slab was started in the crystal's magnetic order, and no other was tried at the face.", "The band edges are the crystal's own, and leave out the face's states in the gap.", "The moments are sizes, for each element's outermost atoms, however deep those lie. Each is within a sphere whose radius is about 0.4 of its atom's shortest bond, so a change in that bond at the face changes the value by that alone.", "The cut breaks 22.2 Ba–F (2.70 to 3.14 Å) and 3.7 Ag–F (2.87 Å) bonds per nm², for the two new faces together.", "The slab's atoms weren't shaken in DFT, so any distortion that orders the orbitals at the face may have been missed. In our tests with a U on six faces whose ions have a choice of orbitals, shaking lowered two surface energies, by 12 and 23%.", "The slab is bare and stoichiometric. A learned potential (PET-OMat) chose its cut and starting positions, from which r²SCAN relaxed it, with its middle held. A reconstruction may have been missed.", "The remaining notes are on the crystal's structure and ground state.", "Where the moments lie on non-metals, the gap in r²SCAN can be far narrower than a hybrid functional's.", "r²SCAN can choose the wrong magnetic order, or give one to a crystal that really has none."], "caution": "Some of these results are doubtful; see the notes after them.", "values": {"surface_energy_J_per_m2": null, "ionisation_energy_eV": 7.71, "electron_affinity_eV": 6.25, "ionisation_energy_hse06_eV": 8.61, "electron_affinity_hse06_eV": 5.58, "gap_at_face_eV": 1.12, "empty_surface_states_below_conduction_bottom_eV": 0.34, "tensile_surface_stress_averaged_over_directions_N_per_m": 0.9, "outer_atoms_move_out_from_slab_middle_A": {"F": 0.23}, "moment_within_spheres_of_topmost_atoms_μB": {"F": 0.04}, "their_moment_within_spheres_in_the_crystal_μB": {"F": 0.0}}, "structure": {"cell": {"a": 4.692, "b": 5.313, "c": 13.539}, "sites": [["Ag", "2a", 0, 0, 0], ["Ba", "4i", 0, 0, 0.3189], ["F", "4h", 0, 0.1891, 0.5], ["F", "4j", 0.5, 0, 0.2204], ["F", "8l", 0, 0.2412, 0.1072]], "relaxed_in": "r²SCAN", "starting_structure": "a calculated one from the Alexandria database", "slab": {"atoms": 132, "thickness_A": 18.7, "surface_cell": {"a": 10.12, "b": 10.72, "gamma": 94.3}}}, "ground_state": {"method": "r²SCAN", "program": "dft", "energy_above_hull_meV_per_atom": 40, "magnetic_order": "antiferromagnetic"}, "notes_on_the_results": {"notes": ["Relaxed in a learned potential, the crystal would itself distort in this face's cell. That may have lowered the surface energy by up to 0.03 J/m², so it isn't given as a value. The slab's free planes may have distorted too, so its other values are less sure.", "The surface stress isn't converged with thickness: a thinner slab gives 1.2 N/m.", "The remaining notes are on the crystal's structure and ground state.", "Started from a learned potential's guess instead, DFT relaxes the crystal into another form, with space group C2/m and 15.28 Å³ per atom, which is 29 meV per atom lower, and which the energy above the hull doesn't count."]}, "run_times": {"this_property": ["The learned potential PET-OMat, first guess at the structure, which DFT may not use (22 atoms): 11 s on 4 vCPUs (AMD EPYC).", "The learned potential PET-OMat, screening and relaxations of candidate slabs, 7 runs: from 11 s (at most 96 atoms) to 12 min (at most 96 atoms, 9 faces) on 16 vCPUs (AMD EPYC), summing to 31 min.", "r²SCAN relaxation in a fixed cell, 7 runs (spin-polarised, cell with vacuum): from 67 s (44 atoms, 8 k-points, 7 steps) to 10 min (176 atoms, 6 k-points, 10 steps) on 16 vCPUs (AMD EPYC), summing to 40 min.", "r²SCAN single point, 17 runs (spin-polarised): from 14 s (22 atoms, 48 k-points) to 18 min (110 atoms, 24 k-points, cell with vacuum) on 16 vCPUs (AMD EPYC), summing to 64 min.", "r²SCAN single point (22 atoms, 32 k-points, spin-polarised): 33 s on 4 vCPUs (AMD EPYC).", "r²SCAN single point (176 atoms, 24 k-points, spin-polarised, cell with vacuum): 23 min on 32 vCPUs (AMD EPYC).", "r²SCAN single point with band energies, 2 runs (bands at 14 k-points, spin-polarised, cell with vacuum): 4.8 min (132 atoms, 4 k-points) and 8.7 min (176 atoms, 6 k-points) on 16 vCPUs (AMD EPYC).", "r²SCAN single point with band energies (22 atoms, 30 k-points, bands at 1 k-point, spin-polarised): 24 s on 4 vCPUs (AMD EPYC).", "HSE06 single point with band energies (22 atoms, 30 k-points, bands at 3 k-points, spin-polarised): 62 s on 16 vCPUs (AMD EPYC).", "HSE06 single point, 2 runs (4 k-points, spin-polarised, cell with vacuum): 8.5 min (88 atoms) and 17 min (110 atoms) on 16 vCPUs (AMD EPYC).", "Together these used 59 vCPU-hours.", "These runs were for 5 cuts of its faces together."]}}